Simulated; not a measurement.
{"formula": "Mn2CrTaO6", "space_group": "R3", "property": "refractive index and optical absorption", "method": {"name": "r²SCAN+U by independent particles, moved to HSE06's gap, without excitons, local fields, phonons or spin–orbit coupling", "program": "dft", "known_error": "We have no test on magnets, and in our tests on 54 other crystals with direct gaps over 1.2 eV, it missed the refractive index measured below the gap by 3% on average."}, "notes": ["In a magnet one shift for all transitions is crude, and those within an ion's own shell, which colour many such crystals, are missing.", "Spin–orbit coupling, which is left out, narrows the band gap by an estimated 0.07 eV, and may move the onsets by as much.", "The onsets share the error of HSE06's gap. In our tests on 44 magnetic insulators of 3d metals, HSE06 missed the measured gap, mostly an edge of absorption, by 0.7 eV on average, and was usually too wide.", "The remaining notes are on the crystal's structure and ground state.", "In our tests on oxides, the gap in r²SCAN with a U missed measured ones by 0.5 eV on average, and was about as often too wide as too narrow.", "r²SCAN+U can choose the wrong magnetic order, or give one to a crystal that really has none."], "structure": {"cell": {"a": 5.252, "c": 13.742}, "sites": [["Mn", "3a", 0, 0, 0], ["Mn", "3a", 0, 0, 0.493], ["Cr", "3a", 0, 0, 0.7157], ["Ta", "3a", 0, 0, 0.2176], ["O", "9b", 0.0571, 0.3426, 0.2915], ["O", "9b", 0.0588, 0.7135, 0.7915]], "relaxed_in": "r²SCAN+U (U = 1.7 eV on Mn and 1 eV on Cr)", "starting_structure": "a calculated one from the Alexandria database"}, "values": {"refractive_index_at_long_wavelengths": 2.17, "electronic_permittivity": 4.71, "refractive_index_at_589_nm": 2.24, "refractive_index_at_589_nm_by_polarisation": {"across c": 2.24, "along c": 2.23}, "birefringence_at_long_wavelengths": 0.014, "birefringence_at_589_nm": 0.012, "abbe_number": 24, "onset_of_direct_absorption_at_1_per_μm_eV": 3.93, "onset_above_band_gap_eV": 0.09, "onset_of_direct_absorption_at_10_per_μm_eV": 4.28, "direct_absorption_at_589_nm_per_μm": 0, "efficiency_of_an_ideal_solar_cell_0.5_μm_thick_by_direct_absorption_percent": 0.1}, "ground_state": {"method": "r²SCAN+U", "program": "dft", "energy_above_hull_meV_per_atom": 44, "magnetic_order": "antiferromagnetic"}, "notes_on_the_results": {"notes": ["Every transition is moved up by 1.08 eV, which makes the least direct gap 3.85 eV, as in HSE06. That is also its band gap, to within 0.02 eV.", "The transition across r²SCAN+U's least direct gap is weak: its Kane energy 2|p|²/m is 0.04 eV, as a mean over polarisations (0.03 across c and 0.05 along c). That is summed over the 2 transitions within about 0.03 eV of the lowest. The first transition at that point whose mean Kane energy is 1 eV or more lies 2.01 eV higher.", "The polarisations' onsets lie close together: their spread, from where one reaches 1 per μm to where all do, is 0.04 eV.", "Up to 11 eV, the mean ε₂, smoothed, has peaks of 3.9 at 5.4 eV, 5.1 at 6.2 eV and 5.4 at 7.0 eV."]}, "run_times": {"this_property": ["HSE06 single point with band energies (20 atoms, 32 k-points, bands at 4 k-points, spin-polarised): 94 s on 16 vCPUs (AMD EPYC).", "r²SCAN+U single point with independent-particle optics, 2 runs (20 atoms, 196 k-points, spin-polarised): 61 s (1 k-point for the optics, 70 empty bands) and 23 min (92 empty bands) on 16 vCPUs (AMD EPYC).", "Together these used 6.8 vCPU-hours."]}}